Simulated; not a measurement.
{"conductor": "Nb (bcc)", "boundary": "Σ25 (430)[001] symmetric tilt boundary", "disorientation_deg": 16.3, "series": ["The resistance of grain boundaries in Nb (bcc): symmetric tilt about [001]", "The resistance of the Σ25 (430)[001] symmetric tilt boundary in cubic conductors"], "method": "Landauer transmission at zero bias between two semi-infinite perfect crystals, from plane-wave PAW DFT in our DFT code, in r²SCAN, PBEsol and LAK (the meta-GGA of Lebeda, Aschebrock and Kümmel), all on one structure. The junction's potential comes from a slab of 166 atoms, with about 15 Å or more of each crystal, k-points that span 38 Å or more, a Gaussian smearing of 0.1 eV and no search for lower electronic states. Each crystal's potential comes from a bulk run of its own. The plane waves fade out smoothly around 330 eV in r²SCAN, 300 eV in PBEsol and 570 eV in LAK. The conductance per area, G, is averaged over the electrons' energies at 300 K, with the atoms at rest, and is summed over 261 inequivalent k-points in r²SCAN, which the program refined. With G₁ and G₂ the perfect crystals' ballistic conductances, the specific resistance is 1/G − (1/G₁ + 1/G₂)/2, a formula that takes the arriving electrons' directions to be randomised. 1 fΩ m² is 10⁻¹⁵ Ω m². In r²SCAN, PBEsol and LAK we left out the program's second self-consistent run, at 300 K and on refined k-points.", "structure_found_by": "The clean boundary is flat, ordered and at 0 K. 990 trials on interatomic potentials, ranked by the learned potential PET-MAD, proposed its forms. r²SCAN relaxed the best in a periodic bicrystal, whose boundaries are about 13 Å apart, and this is the lowest that ended soundly, or the simplest that ties with it. It was then set between two perfect crystals at r²SCAN's lattice, which were held at the offset of that bicrystal's grains, and r²SCAN relaxed the 25 Å between them again, in a slab with about 7 Å or more of each.", "tests": "On 15 ordered grain boundaries in 11 conductors, 25 Å of each crystal in the slab changed the resistance by at most 0.5%. Relaxing a region about 10 Å thicker around each of those boundaries changed its resistance by at most 2%. As a second code, SIESTA with TBtrans repeated 200 of our smaller ordered boundaries in PBEsol, on the same structures and by the same formula. Of those, 95 had a guest, and 183 were drawn at random. It gave no result on 2 more. Our DFT code's whole resistance differed from SIESTA's by a median 1.3%, and by at most 20%.", "lab_check": "This method missed its lab check. As a share of what measured polycrystals show for each boundary crossed, which is itself uncertain by up to twofold, the median resistance of clean coincidence boundaries was about 90% in Al, 20% in Cu and 20% in Ni. Against less certain measurements it was about 50% in Au and 80% in Mo. Aluminium's coherent twin resisted 9 times as much as in its one measurement, in each of two programs. Earlier studies by this method missed too, as real boundaries in bulk metals resisted more than the calculated ones.", "results": {"r²SCAN": {"specific_resistance_fOhm_m2": 0.473, "conductance_per_fOhm_m2": 0.9955, "perfect_crystal's_ballistic_conductance_per_fOhm_m2": 1.88, "percent_of_channels_reflected": 47.1, "program's_estimate_of_the_k_sum's_error_in_the_conductance_percent": 0.7}, "PBEsol": {"specific_resistance_fOhm_m2": 0.46, "conductance_per_fOhm_m2": 1.013, "perfect_crystal's_ballistic_conductance_per_fOhm_m2": 1.9, "percent_of_channels_reflected": 46.6, "program's_estimate_of_the_k_sum's_error_in_the_conductance_percent": 0.7}, "LAK": {"specific_resistance_fOhm_m2": 0.487, "conductance_per_fOhm_m2": 0.974, "perfect_crystal's_ballistic_conductance_per_fOhm_m2": 1.85, "percent_of_channels_reflected": 47.4, "program's_estimate_of_the_k_sum's_error_in_the_conductance_percent": 0.7}}, "range_across_methods_as_percent_of_their_mean": 5.7, "resistivity_that_one_such_boundary_across_a_line_every_10_nm_would_add_uOhm_cm": {"r²SCAN": 4.73, "PBEsol": 4.6, "LAK": 4.87}, "copper_calculated_likewise": {"boundary": "Σ5 (210)[001] symmetric tilt boundary", "specific_resistance_fOhm_m2": {"r²SCAN": 0.142, "PBEsol": 0.14, "LAK": 0.146}, "this_boundary's_over_that": {"r²SCAN": 3.3, "PBEsol": 3.3, "LAK": 3.3}}, "the_boundary": {"about": "In r²SCAN, for the clean boundary in the periodic bicrystal. A bond joins atoms within 3.99 Å. An atom is disturbed if its neighbours lie, as a root mean square, over a tenth of the shortest bond from their places in either grain. The grains are distorted even in their middles, so the bicrystal's two boundaries interact. ", "lattice_constants_A": [3.303, 3.303, 3.303], "energy_J_m2": 0.705, "excess_volume_A3_per_A2": 0.13, "repeat's_area_A2": 54.6, "the_boundary's_plane_is": "no mirror or glide plane", "disturbed_atoms_per_nm2": 25.7, "net_bonds_missing_per_nm2": 0.0, "shortest_distances_A": {"bicrystal": {"Nb–Nb": 2.57}, "bulk": {"Nb–Nb": 2.86}}}, "its_electrons": {"method": "r²SCAN", "percent_reflected_at_0.15_eV_below_the_Fermi_level_at_it_and_0.15_eV_above": [49, 47, 46], "least_and_most_Bader_charge_e": {"between_the_crystals": {"Nb": [-0.12, 0.09]}, "in_the_lower_crystal": {"Nb": -0.01}}}, "structure": {"repeat_in_the_plane_A": [[3.3034, 0.0, 0.0], [0.0, 16.5171, 0.0]], "lower_crystal": {"fills_the_heights_below_A": 0.864, "vectors_A": [[3.3034, 0.0, 0.0], [0.0, 16.5171, 0.0], [-1.6517, 2.3124, 0.3303]], "atoms_A": [["Nb", 0.484, 11.799, 6.644]]}, "atoms_between_A": [["Nb", 2.124, 5.534, 1.022], ["Nb", 0.463, 7.843, 1.365], ["Nb", 2.117, 10.157, 1.702], ["Nb", 0.48, 12.473, 2.03], ["Nb", 2.148, 14.781, 2.349], ["Nb", 0.503, 0.565, 2.679], ["Nb", 2.148, 2.865, 2.988], ["Nb", 0.475, 5.173, 3.314], ["Nb", 2.103, 7.493, 3.667], ["Nb", 0.444, 9.833, 4.009], ["Nb", 2.106, 12.163, 4.348], ["Nb", 0.479, 14.464, 4.673], ["Nb", 2.157, 0.247, 5.012], ["Nb", 0.524, 2.531, 5.314], ["Nb", 2.167, 4.803, 5.623], ["Nb", 0.482, 7.124, 5.943], ["Nb", 2.087, 9.506, 6.287], ["Nb", 0.395, 11.853, 6.663], ["Nb", 2.058, 14.133, 7.005], ["Nb", 0.468, 16.453, 7.344], ["Nb", 2.209, 2.222, 7.699], ["Nb", 0.591, 4.451, 7.959], ["Nb", 2.21, 6.767, 8.214], ["Nb", 0.447, 9.181, 8.5], ["Nb", 1.95, 11.53, 9.0], ["Nb", 0.286, 13.774, 9.339], ["Nb", 2.051, 16.137, 9.605], ["Nb", 0.603, 1.946, 10.127], ["Nb", 2.342, 4.154, 10.341], ["Nb", 0.672, 6.461, 10.52], ["Nb", 2.188, 8.854, 10.646], ["Nb", 0.129, 11.235, 11.453], ["Nb", 1.778, 13.481, 11.693], ["Nb", 0.261, 15.846, 11.789], ["Nb", 2.378, 1.738, 12.646], ["Nb", 0.796, 3.98, 12.763], ["Nb", 2.458, 6.283, 12.799], ["Nb", 0.797, 8.713, 12.816], ["Nb", 1.611, 15.807, 13.993], ["Nb", 3.25, 13.414, 14.03], ["Nb", 1.529, 11.168, 14.177], ["Nb", 2.729, 8.765, 14.996], ["Nb", 0.938, 6.363, 15.07], ["Nb", 2.542, 4.047, 15.199], ["Nb", 0.953, 1.819, 15.377], ["Nb", 2.979, 15.983, 16.191], ["Nb", 1.42, 13.63, 16.365], ["Nb", 3.027, 11.398, 16.665], ["Nb", 1.183, 9.042, 17.144], ["Nb", 2.699, 6.629, 17.377], ["Nb", 0.999, 4.311, 17.597], ["Nb", 2.7, 2.113, 17.875], ["Nb", 1.201, 16.325, 18.382], ["Nb", 2.932, 13.967, 18.706], ["Nb", 1.275, 11.678, 19.029], ["Nb", 2.857, 9.338, 19.363], ["Nb", 1.131, 6.964, 19.673], ["Nb", 2.738, 4.663, 19.959], ["Nb", 1.091, 2.428, 20.28], ["Nb", 2.795, 0.135, 20.642], ["Nb", 1.186, 14.314, 21.006], ["Nb", 2.857, 11.99, 21.328], ["Nb", 1.201, 9.654, 21.651], ["Nb", 2.831, 7.317, 21.973], ["Nb", 1.147, 5.021, 22.31], ["Nb", 2.777, 2.749, 22.637], ["Nb", 1.125, 0.452, 22.954], ["Nb", 2.792, 14.644, 23.297], ["Nb", 1.166, 12.316, 23.625], ["Nb", 2.834, 9.989, 23.956], ["Nb", 1.183, 7.679, 24.282], ["Nb", 2.821, 5.375, 24.63], ["Nb", 1.153, 3.07, 24.953], ["Nb", 2.795, 0.759, 25.275], ["Nb", 1.147, 14.966, 25.602], ["Nb", 2.81, 12.658, 25.933]], "upper_crystal": {"fills_the_heights_above_A": 26.101, "vectors_A": [[-3.3034, 0.0, 0.0], [0.0, -16.5171, 0.0], [1.6517, -2.3124, 0.3303]], "atoms_A": [["Nb", 2.819, 4.718, 19.989]]}}, "run_times": ["r²SCAN relaxation between two leads, in our DFT code (118 atoms): 28 s on one H100.", "r²SCAN transmission in our DFT code (166 atoms): 119 s on one H100.", "PBEsol transmission in our DFT code (166 atoms): 138 s on one H100.", "LAK transmission in our DFT code (166 atoms): 166 s on one H100."]}